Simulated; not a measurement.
{"formula": "NiSe2", "space_group": "Pa-3", "property": "the elastic constants, and the bulk, shear and Young's moduli, in a hybrid", "method": {"name": "small strains in a hybrid, starting from the crystal as relaxed in B3LYP", "program": "dft", "run_in": "B3LYP", "as_run": ["The DFT code strained the relaxed crystal in B3LYP. Its stresses aren't corrected for its coarse k-mesh, since r²SCAN may not hold this insulator's state."], "in_general": "The crystal is strained slightly along each independent direction, in the hybrid that relaxed it and its own magnetic order. Each cell's atoms are relaxed on a coarse k-mesh, and r²SCAN's change of stress on a fine one corrects for that, except in a magnetic or correlated insulator, or where a strain nearly closes r²SCAN's gap. The moduli are Hill's means at 0 K. The DFT code relaxes the crystal and each strained cell's atoms, and gives the stresses. Our own scripts combine them and fit the constants."}, "caution": "Some of these results are doubtful; see the notes after them.", "values": {"bulk_modulus_in_GPa": 63, "shear_modulus_in_GPa": 45, "Young's_modulus_in_GPa": 109}, "structure": {"cell": {"a": 6.213}, "sites": [["Ni", "4a", 0, 0, 0], ["Se", "8c", 0.3893, 0.3893, 0.3893]], "relaxed_in": "B3LYP", "starting_structure": "a measured one from the Crystallography Open Database"}, "notes_on_the_results": {"notes": ["The DFT code strained the relaxed crystal in B3LYP. Its stresses aren't corrected for its coarse k-mesh, since r²SCAN may not hold this insulator's state.", "Elastic constants in GPa (atoms relaxed under strains of about 1%, averaged over magnetic domains): C₁₁ = 116, C₁₂ = 36.2, C₄₄ = 48.3.", "A polycrystal, by Hill's mean: bulk modulus 62.9 GPa, shear modulus 44.8 GPa, Young's modulus 109 GPa, Poisson's ratio 0.21."]}, "run_times": {"this_calculation": ["B3LYP relaxation in a fixed cell for the elastic constants, 7 runs (24 atoms, 18 k-points, spin-polarised): from 72 s (3 steps) to 3.1 min (5 steps) on 32 vCPUs, summing to 13 min."]}}